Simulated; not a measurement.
{"series": "Exchange of hydroxide, oxide or water for HF, to give M(VI) with 3 × fluoride, at a net charge of −1", "what_changes": "the element M", "about": "These values are gathered from the members' own records, and the series may have further members that aren't given here. A pair of members is compared in the methods that have both. The methods disagree on it if two put it in opposite orders, each by more than any stated margin, and it's otherwise too close to tell if one is within that margin. Signs are counted likewise. A percentage is null where the mean size is within the margin. Agreement between methods doesn't show that they're right.", "quantities": [{"quantity": "log₁₀ K of exchange, with 12 outer waters", "methods_and_checks": ["Single points in def2-TZVPD and SMD water, with any CCSD(T) in a local approximation (DLPNO) and near its basis limit, on B3LYP-D4's structures and vibrations of the lowest forms that a learned potential proposed, at 25 °C. Any CCSD(T) has ωB97M-V's outer waters. All methods share their arrangements, which scatter by about 6 kJ/mol a solute, so small differences between members may be chance. We found too few measured constants of this sort to check it. As a rough guide, this is the check of our binding constants. Against 553 binding constants that were measured, or follow from measured constants, ωB97M-V's values with 12 outer waters were 2.5 powers of ten off on average (50% of their mean size), with a mean error of +1.8.", {"for": ["Cr", "W"], "about": "The local approximation can err more for a metal's oxo ions than for other species. On seven such reactions it was within 0.04 eV of canonical CCSD(T) for four, and off by 1.0, 2.2 and 2.3 powers of ten for the rest, the last being for HMnO₄'s pKa with no outer waters, which it puts at −2.0 against the canonical −4.3 (about 50% off)."}], "members": [{"member": "Cr", "note": "[CrO₂F₂(OH)]⁻ + HF ⇌ [CrO₂F₃]⁻ + H₂O. Its record lists a doubt.", "ωB97M-V": 1.5, "r²SCAN-D4": -1.3}, {"member": "Mo", "note": "[MoO₂F₂(OH)(H₂O)]⁻ + HF ⇌ [MoO₂F₃(H₂O)]⁻ + H₂O.", "ωB97M-V": 5.6, "PBE0-D3(BJ)": 4.5, "r²SCAN-D4": 4.9}, {"member": "Te", "note": "[TeOF₂(OH)₃]⁻ + HF ⇌ [TeOF₃(OH)₂]⁻ + H₂O.", "ωB97M-V": 2.5, "PBE0-D3(BJ)": 2.3, "r²SCAN-D4": 2.4, "CCSD(T)": 2.2}, {"member": "W", "note": "[WO₂F₂(OH)(H₂O)]⁻ + HF ⇌ [WO₂F₃(H₂O)]⁻ + H₂O.", "ωB97M-V": 2.0, "PBE0-D3(BJ)": 1.4, "r²SCAN-D4": 1.0, "CCSD(T)": 1.6}]}, {"quantity": "log₁₀ K of exchange, with no outer waters", "methods_and_checks": ["Single points in def2-TZVPD and SMD water, with any CCSD(T) in a local approximation (DLPNO) and near its basis limit, on B3LYP-D4's structures and vibrations of the lowest forms that a learned potential proposed, at 25 °C. Each species' form was chosen by ωB97M-V, allowing for outer waters, and so needn't be its lowest without them, or in another method. We found too few measured constants of this sort to check it. As a rough guide, this is the check of our binding constants. Against 553 binding constants that were measured, or follow from measured constants, ωB97M-V's values with no outer waters were 9.3 powers of ten off on average (185% of their mean size), with a mean error of +9.3.", {"for": ["Cr", "Mo", "W"], "about": "The local approximation can err more for a metal's oxo ions than for other species. On seven such reactions it was within 0.04 eV of canonical CCSD(T) for four, and off by 1.0, 2.2 and 2.3 powers of ten for the rest, the last being for HMnO₄'s pKa with no outer waters, which it puts at −2.0 against the canonical −4.3 (about 50% off)."}], "members": [{"member": "Cr", "note": "[CrO₂F₂(OH)]⁻ + HF ⇌ [CrO₂F₃]⁻ + H₂O. Its record lists a doubt.", "ωB97M-V": 5.3, "PBE0-D3(BJ)": 5.0, "r²SCAN-D4": 5.6, "LC-ωPBE-D3(BJ)": 6.0}, {"member": "Mo", "note": "[MoO₂F₂(OH)]⁻ + HF ⇌ [MoO₂F₃(H₂O)]⁻.", "ωB97M-V": 6.1, "PBE0-D3(BJ)": 4.6, "r²SCAN-D4": 6.6, "LC-ωPBE-D3(BJ)": 5.7, "CCSD(T)": 5.9}, {"member": "Te", "note": "[TeOF₂(OH)₃]⁻ + HF ⇌ [TeOF₃(OH)₂]⁻ + H₂O.", "PBE0-D3(BJ)": 3.9, "r²SCAN-D4": 4.7, "LC-ωPBE-D3(BJ)": 4.1, "CCSD(T)": 3.7}, {"member": "W", "note": "[WO₂F₂(OH)(H₂O)]⁻ + HF ⇌ [WO₂F₃(H₂O)]⁻ + H₂O.", "ωB97M-V": 6.6, "PBE0-D3(BJ)": 6.3, "r²SCAN-D4": 7.0, "LC-ωPBE-D3(BJ)": 6.9, "CCSD(T)": 6.2}]}, {"quantity": "the product's shortest bond from the centre to that ligand, in Å", "methods_and_checks": ["B3LYP-D4 in C-PCM water, with no outer waters. Each species' form was chosen by ωB97M-V, allowing for outer waters, and so needn't be its lowest without them, or in another method."], "members": [{"member": "Cr", "note": "In [CrO₂F₃]⁻.", "B3LYP-D4": 1.818}, {"member": "Mo", "note": "In [MoO₂F₃(H₂O)]⁻.", "B3LYP-D4": 1.93}, {"member": "Te", "note": "In [TeOF₃(OH)₂]⁻.", "B3LYP-D4": 1.959}, {"member": "W", "note": "In [WO₂F₃(H₂O)]⁻.", "B3LYP-D4": 1.932}]}]}